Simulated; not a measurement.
{"formula": "Th2N2Te", "space_group": "I4/mmm", "property": "refractive index and optical absorption", "method": {"name": "r²SCAN with spin–orbit coupling, by independent particles, with the shift that would give HSE06's gap without the coupling, and without excitons, local fields or phonons", "program": "dft", "known_error": "In our tests it missed 15 measured gaps of compounds of Tl, Pb or Bi by 0.4 eV on average, mostly too low, and eight refractive indices were 4% too high."}, "notes": ["Each transition is smeared by 0.1 eV, which limits how well an onset is placed.", "The onsets share the error of HSE06's gap. In our tests on 150 semiconductors to which it gave 1 to 4 eV, HSE06 missed the measured gap by 0.3 eV on average, and was up to about 1 eV too narrow in ionic ones.", "The remaining notes are on the crystal's structure and ground state.", "The gap in r²SCAN is typically 20 to 30% too narrow, by our tests.", "With spin–orbit coupling a gap in r²SCAN is usually too narrow, so it needn't be nearer the real one than the gap without."], "caution": "Some of these results are doubtful; see the notes after them.", "values": {"refractive_index_at_long_wavelengths": 2.87, "electronic_permittivity": 8.23, "refractive_index_at_589_nm": 3.18, "refractive_index_at_589_nm_by_polarisation": {"across c": 3.28, "along c": 2.96}, "birefringence_at_long_wavelengths": 0.176, "birefringence_at_589_nm": 0.325, "abbe_number": null, "onset_of_direct_absorption_at_1_per_μm_eV": 2.29, "onset_above_band_gap_eV": 0.21, "onset_of_direct_absorption_at_10_per_μm_eV": 2.95, "direct_absorption_at_589_nm_per_μm": 0.2, "efficiency_of_an_ideal_solar_cell_0.5_μm_thick_by_direct_absorption_percent": 16.0}, "structure": {"cell": {"a": 4.103, "c": 13.177}, "sites": [["Th", "4e", 0, 0, 0.3364], ["N", "4d", 0, 0.5, 0.25], ["Te", "2a", 0, 0, 0]], "relaxed_in": "r²SCAN", "starting_structure": "a measured one from the Crystallography Open Database"}, "ground_state": {"method": "r²SCAN", "program": "dft", "energy_above_hull_meV_per_atom": 0, "magnetic_order": "none"}, "notes_on_the_results": {"notes": ["Every transition is moved up by 0.35 eV, which without the coupling would make the least direct gap 2.38 eV, as in HSE06. The coupling narrows r²SCAN's least direct gap by 0.28 eV, to 1.76 eV, which the shift makes 2.10 eV. It narrows r²SCAN's band gap by 0.28 eV, and the same change turns the 2.35 eV in HSE06 into 2.08 eV.", "The absorption at 589 nm is rough: near that height above the edge, a sum on this k-mesh without the coupling is up to 90% off the converged absorption. The absorption that is given below without the coupling is the converged one.", "Some polarisation reaches 1 per μm at 2.23 eV, and at 2.65 eV all of them do, a spread of 0.42 eV. By axis, it is first reached at 2.23 eV across c and 2.65 eV along c.", "Up to 9 eV, the mean ε₂, smoothed, has a peak of 16 at 4.8 eV.", "Light of 589 nm lies above the direct gap, so the index there is the real part of a complex one, which we haven't tested and which can change fast with the wavelength. The mean index rises by 0.3253 from 656 to 486 nm, for an Abbe number of 6.7, which doesn't count, since the crystal absorbs at or near those wavelengths.", "Sunlight (AM1.5G) offers 13.0 mA/cm² above the band gap of 2.08 eV, of which a film 500 nm thick on a mirror, with no reflection at its front, absorbs 9.8. With only the radiative loss of a perfect absorber with that gap, a film's efficiency would be 16.0%.", "Without the coupling, by the same functional and shift, absorption would reach 1 per μm at 2.45 eV, which is 0.10 eV above its band gap of 2.35 eV; the spread between polarisations would be 0.73 eV; the index at 589 nm would be 3.13; a film's efficiency would be 12.9%.", "HSE06's own gap with the coupling is 1.95 eV, where this spectrum takes 2.08."]}, "run_times": {"this_property": ["r²SCAN single point (5 atoms, 100 k-points): 6 s on 4 vCPUs (AMD EPYC).", "HSE06 single point with band energies (5 atoms, 147 k-points, bands at 5 k-points): 9 s on 16 vCPUs (AMD EPYC).", "r²SCAN+SOC single point with band energies (5 atoms, 100 k-points, with a search for the band edges over many further k-points): 6 s on 16 vCPUs (AMD EPYC).", "r²SCAN+SOC single point with independent-particle optics (5 atoms, 147 k-points, 31,752-point k-mesh for the optics, 92 empty bands): 13 min on 32 vCPUs (AMD EPYC).", "r²SCAN single point with independent-particle optics (5 atoms, 147 k-points, 31,752-point k-mesh for the optics, 46 empty bands): 83 s on 16 vCPUs (AMD EPYC).", "r²SCAN single point with independent-particle optics (5 atoms, 147 k-points, 46 empty bands): 44 s on 4 vCPUs (Intel Xeon).", "Together these used 7.2 vCPU-hours."]}}